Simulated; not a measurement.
{"formula": "Mg2Au3", "space_group": "I4/mmm", "property": "relaxed structure and formation energy", "method": {"name": "r²SCAN", "program": "dft", "known_error": "On alloys and other crystals with few anions or none in our tests, it missed measured formation enthalpies by 0.05 eV per atom and volumes by 1.5% on average. Its competing phases and elements may have used one too. Put on one zero, their energies agreed within 0.13 meV per atom in nine of ten, but about one magnetic run in fifty ended in another state."}, "notes": ["A learned potential took the relaxation's first steps, and DFT finished it. No distortion of lower symmetry was looked for, except any that an order of spins or orbitals brings, so the crystal may be unstable against one.", "The values with spin–orbit coupling rest on a further run, with no atom moved. All the others leave it out.", "The hull is built from a list of measured and predicted phases of these elements, in the same method. Most of those were relaxed by a learned potential and then loosely by DFT, which in a few left the potential's cell as it was.", "In our tests the cohesive energies of 22 transition metals missed by 0.4 eV per atom on average, and a compound carries its elements' errors in proportion.", "The states at the Fermi level are averaged over about 0.1 eV.", "A label such as Au1 counts that element's sites, in the structure's order.", "The formation energy is relative to hcp Mg and fcc Au.", "Our list of phases has no other structure of this formula, so none was compared."], "structure": {"cell": {"a": 3.421, "c": 14.949}, "sites": [["Mg", "4e", 0, 0, 0.3949], ["Au", "2a", 0, 0, 0], ["Au", "4e", 0, 0, 0.1953]], "relaxed_in": "r²SCAN", "before_relaxation": {"source": "a calculated one from the Alexandria database", "space_group": "I4/mmm", "cell": {"a": 3.464, "c": 15.028}, "sites": [["Mg", "4e", 0, 0, 0.3949], ["Au", "2a", 0, 0, 0], ["Au", "4e", 0, 0, 0.1953]]}}, "values": {"formation_energy_eV_per_atom": -0.533, "energy_above_hull_meV_per_atom": 0, "cohesive_energy_eV_per_atom": 3.27, "band_gap_eV": 0.0, "states_at_fermi_level_per_eV_per_atom": 0.25, "unenhanced_sommerfeld_coefficient_mJ_per_K2_per_mol_of_atoms": 0.58, "density_g_per_cm3": 12.14, "volume_Å3_per_atom": 17.5, "magnetic_order": "none", "formation_energy_with_spin_orbit_eV_per_atom": -0.537, "band_gap_with_spin_orbit_eV": 0.0, "states_at_fermi_level_with_spin_orbit_per_eV_per_atom": 0.26, "dimensions_of_bonding": 3, "is_polar": false, "nearest_neighbours_Å": {"Mg–Au": 2.77}, "neighbours": {"Mg": "9 Au (4 at 2.77, 4 at 2.88 and 1 at 2.98 Å) and 1 Mg at 3.14 Å", "Au1": "8 Mg at 2.88 Å and 6 Au (2 at 2.92 and 4 at 3.42 Å)", "Au2": "5 Mg (4 at 2.77 and 1 at 2.98 Å) and 5 Au at 2.92 Å"}, "lowest_mixture_of_other_formulas": [{"formula": "MgAu", "space_group": "Pm-3m", "share_of_atoms": 0.6, "formation_energy_eV_per_atom": -0.61, "structure_is_from": "the Materials Project"}, {"formula": "MgAu3", "space_group": "Cmcm", "share_of_atoms": 0.4, "formation_energy_eV_per_atom": -0.408, "structure_is_from": "the Materials Project"}], "energy_above_that_mixture_meV_per_atom": -4}, "notes_on_the_results": {"notes": ["The relaxed crystal is itself among the listed phases, one from Alexandria.", "No lower state came from starting with parallel spins."]}, "run_times": {"relaxation_and_ground_state": ["The learned potential PET-MAD, first guess at the structure, which DFT may not use (5 atoms): 10 s on 4 vCPUs (Intel Xeon).", "r²SCAN single point, 5 runs (5 atoms): from 7 s (400 k-points, spin-polarised, light settings) to 16 s (1,125 k-points) on 4 vCPUs (AMD EPYC), summing to 48 s.", "r²SCAN relaxation (5 atoms, 512 k-points, 5 steps): 11 s on 4 vCPUs (AMD EPYC).", "r²SCAN single point with band energies (5 atoms, 512 k-points, bands at 223 k-points): 14 s on 4 vCPUs (AMD EPYC).", "r²SCAN single point with density of states (5 atoms, 243 k-points, 1,944-point k-mesh for the density of states): 10 s on 4 vCPUs (AMD EPYC).", "r²SCAN+SOC single point with density of states (5 atoms, 243 k-points, 1,944-point k-mesh for the density of states): 11 s on 16 vCPUs (AMD EPYC).", "Together these used 9.1 vCPU-minutes."]}}